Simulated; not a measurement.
{"formula": "ZrV2O6", "space_group": "Cm", "property": "electronic permittivity and Born charges", "method": {"name": "HSE06 perturbation theory, with the ions held, on the structure from r²SCAN+U (U = 1 eV on V), in its magnetic order and averaged over that order's domains", "program": "dft", "known_error": "In our tests of HSE06 on 15 magnetic insulators, beside four in which it gave no value or didn't finish, the electronic permittivity was typically 6% from the measured one, and no crystal's mean error was much over 10%, except in two compounds of Eu, whose values were 20 and 51% too high."}, "notes": ["The indices and the reflectance, at normal incidence, hold well below the gap and above the vibrations, and the polarisability is by Clausius and Mossotti's relation. A single permittivity is a mean over directions, and the single index and the reflectance follow from the mean electronic permittivity. The principal indices are listed lowest first, and the birefringence is their spread.", "Tensors have x along a and y in the plane of a and b, and a Born tensor is that of the atom at its site's listed position, with a row for each direction of the field. An element's sites are numbered in the structure's order.", "The structure's stability wasn't tested in HSE06.", "The remaining notes are on the crystal's structure and ground state.", "r²SCAN+U can choose the wrong magnetic order, or give one to a crystal that really has none.", "A U can give moments to a compound with one d electron that really has none, as it does the metal SrVO₃, and VO₂, whose ions really pair."], "caution": "Some of these results are doubtful; see the notes after them.", "structure": {"cell": {"a": 9.677, "b": 3.642, "c": 6.553, "beta": 118.35}, "sites": [["Zr", "2a", 0, 0, 0], ["V", "2a", 0.165, 0, 0.6087], ["V", "2a", 0.8012, 0, 0.3581], ["O", "2a", 0.0132, 0, 0.6849], ["O", "2a", 0.2367, 0, 0.3525], ["O", "2a", 0.3469, 0, 0.8836], ["O", "2a", 0.6303, 0, 0.0659], ["O", "2a", 0.7109, 0, 0.5765], ["O", "2a", 0.9512, 0, 0.278]], "relaxed_in": "r²SCAN+U (U = 1 eV on V)", "starting_structure": "a calculated one from the Alexandria database"}, "values": {"electronic_permittivity": 5.2, "refractive_index": 2.28, "principal_refractive_indices": [2.219, 2.26, 2.362], "birefringence": 0.143, "reflectance_below_the_gap": 0.152, "electronic_polarisability_Å3_per_formula_unit": 14.2, "electronic_permittivity_tensor": [[5.57, 0, 0.08], [0, 5.11, 0], [0.08, 0, 4.93]], "born_charges_e": [{"site": "Zr", "mean": 6.02, "tensor": [[5.77, 0, -1.48], [0, 6.05, 0], [0.36, 0, 6.24]]}, {"site": "V1", "mean": 4.84, "tensor": [[5.66, 0, 0.63], [0, 4.79, 0], [0, 0, 4.07]]}, {"site": "V2", "mean": 4.95, "tensor": [[6.03, 0, 0.42], [0, 4.56, 0], [-0.43, 0, 4.27]]}, {"site": "O1", "mean": -2.69, "tensor": [[-4.38, 0, 1.01], [0, -0.91, 0], [0.66, 0, -2.78]]}, {"site": "O2", "mean": -2.5, "tensor": [[-1.82, 0, 0.1], [0, -3.93, 0], [0.35, 0, -1.76]]}, {"site": "O3", "mean": -2.62, "tensor": [[-2.34, 0, -1.25], [0, -2.58, 0], [-1.44, 0, -2.95]]}, {"site": "O4", "mean": -2.62, "tensor": [[-2.16, 0, -1.09], [0, -2.99, 0], [-1.19, 0, -2.7]]}, {"site": "O5", "mean": -2.6, "tensor": [[-2.01, 0, 0.5], [0, -4.1, 0], [0.71, 0, -1.69]]}, {"site": "O6", "mean": -2.78, "tensor": [[-4.75, 0, 1.15], [0, -0.89, 0], [0.99, 0, -2.69]]}]}, "ground_state": {"method": "r²SCAN+U", "program": "dft", "energy_above_hull_meV_per_atom": 63, "magnetic_order": "antiferromagnetic"}, "notes_on_the_results": {"notes": ["Where the gap without exact exchange is narrow or closed, as it is here, HSE06's electronic permittivity can be far off."]}, "run_times": {"this_property": ["HSE06 single point (18 atoms, 45 k-points, spin-polarised): 8.1 min on 16 vCPUs (AMD EPYC).", "HSE06 DFPT permittivity and Born charges with their ground state (18 atoms, 45 k-points, spin-polarised): 29 min on 32 vCPUs (AMD EPYC).", "Together these used 18 vCPU-hours."]}}